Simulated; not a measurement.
{"formula": "Co(AsF6)2", "space_group": "P-1", "property": "magnetic ordering temperature, exchange couplings and magnons", "method": {"name": "r²SCAN+U+rVV10 (U = 2.3 eV on Co) fit to collinear orders' energies, with a classical Monte Carlo", "program": "The DFT code and UppASD 6.0.2", "known_error": "On oxides and fluorides with a U it was mostly too low, and came within a quarter of the measured ordering temperature for 7 of 9 in our first test but only 1 of 11 in a second, where it gave 0.1 to 2 times the measured one, and it was far too high for a ferromagnetic iodide."}, "notes": ["The couplings are from the energies of collinear orders, with the relaxed crystal held. 14 runs were made, in cells of up to 30 atoms. The k-meshes have 30 to 36 points.", "The magnons are from linear spin-wave theory without anisotropy.", "The Curie–Weiss temperature is much rougher than an ordering temperature, and can have the wrong sign where couplings compete.", "A coupling's neighbours are the number of such pairs that an atom of its first site has, on average.", "With the same couplings, quantum spins S would have mean-field and Curie–Weiss temperatures (S + 1)/S times as large as these classical ones.", "With a U the couplings and magnons may still be too strong. Classical spins order too low, which can hide that in the temperature.", "The remaining notes are on the crystal's structure and ground state.", "In our tests on five chlorides and bromides, the gap in r²SCAN with a U was up to 1.5 eV too narrow. We have tested no fluoride, whose gap may be several eV too narrow.", "r²SCAN+U+rVV10 can choose the wrong magnetic order, or give one to a crystal that really has none."], "caution": "Some of these results are doubtful; see the notes after them.", "structure": {"cell": {"a": 4.825, "b": 5.192, "c": 8.333, "alpha": 74.59, "beta": 89.95, "gamma": 62.34}, "sites": [["Co", "1a", 0, 0, 0], ["As", "2i", 0.2591, 0.5064, 0.7382], ["F", "2i", 0.0196, 0.2719, 0.4316], ["F", "2i", 0.0031, 0.7215, 0.866], ["F", "2i", 0.0756, 0.2699, 0.7962], ["F", "2i", 0.4358, 0.7282, 0.7141], ["F", "2i", 0.4789, 0.7344, 0.0645], ["F", "2i", 0.4843, 0.7369, 0.3586]], "relaxed_in": "r²SCAN+U+rVV10 (U = 2.3 eV on Co)", "starting_structure": "a guess, made by putting other elements into another crystal's structure, and relaxing or resizing it with learned potentials"}, "values": {"neel_temperature_K": 1.3, "mean_field_temperature_K": 2.8, "curie_weiss_temperature_K": -3.1, "model_keeps_the_order": true, "magnon_bandwidth_meV": 0.5, "fastest_magnon_speed_km_per_s": 0.35, "slowest_magnon_speed_km_per_s": 0.03, "mean_spins_with_what_they_induce_μB": {"Co": 3.0}, "chief_couplings": [{"pair": "Co–Co", "distance_Å": 4.82, "neighbours": 2, "spins": "parallel", "J_meV": -0.02}, {"pair": "Co–Co", "distance_Å": 5.19, "neighbours": 4, "spins": "opposed", "J_meV": -0.19}, {"pair": "Co–Co", "distance_Å": 8.33, "neighbours": 2, "spins": "opposed", "J_meV": 0.0}]}, "ground_state": {"method": "r²SCAN+U+rVV10", "program": "dft", "energy_above_hull_meV_per_atom": 0, "magnetic_order": "antiferromagnetic"}, "notes_on_the_results": {"notes": ["They are fitted to E = −Σ J e·e over pairs of unit vectors, so a positive J favours parallel spins. There are 6 couplings, out to 8.6 Å, which take in those of longer bonds. Of the couplings, 2 are too small to tell from none, and taken as none. The fit misses the energies by 0.00 meV per spin, where those energies span 0.76 meV per spin.", "All of one atom's couplings add up to: Co +0.72 meV. In such a sum each counts as positive where it favours this order. In the model, parallel spins lie 0.76 meV per spin above this order, with the structure held.", "In the model this order is stable against every small turn, so no spiral, canting or other order lies lower.", "In one direction its order has next to no stiffness, since its layers or chains are hardly coupled or since couplings cancel, and a lone layer or chain of such spins never quite orders. So the Monte Carlo's figure is only an estimate: the temperature at which the order spreads across the finite sample that was simulated, or across one of its layers. Whether and where the real crystal orders would depend on its anisotropy and on quantum fluctuations, which are left out."]}, "run_times": {"this_property": ["r²SCAN+U+rVV10 single point, 14 runs (30 atoms, spin-polarised): from 7 s (30 k-points) to 20 s (36 k-points) on 16 vCPUs (AMD EPYC), summing to 3.5 min.", "UppASD, classical Heisenberg Monte Carlo temperature scan with the model's ground state and spin waves (2 spins and 8 couplings per cell, supercells of some thousands of spins): 28 s on 16 vCPUs (AMD EPYC).", "Together these used 64 vCPU-minutes."]}}